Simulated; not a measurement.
{"material": "amorphous Hf₀.₆Si₀.₄O₂ on monolayer WSe₂", "family": "amorphous insulators on monolayer channels", "design": {"channel": "WSe2", "host": "Hf", "guest": "Si", "share": 0.4, "nitrogen": 0}, "what": "one cell of amorphous Hf₀.₆Si₀.₄O₂", "formula": "Hf21O70Si14", "method": "Quenched from the melt with the learned potential PET-MAD, which also gave the vibrations, and relaxed with its cell in r²SCAN (our DFT code). The gap with vibrations is from one snapshot, so its difference from the gap at rest is noisy. A gap is at Γ. It passes over one filled level for every 20 anions, and up to as many empty ones that are spread over fewer than ten atoms. The optical permittivity is from r²SCAN in VASP.", "check_against_measurements": {"summary": "This method failed its check, against 20 barriers for holes by photoemission on MoS₂ and WS₂ of one or more layers. A change of insulator was 1.31 eV off (root mean square), where 0.5 was allowed and predicting no change gives 1.28. The values were 1.0 eV off, and the worst, one each of TiO₂ and ZnO, 2.5 eV. Three changes of channel on silica were 0.95 eV off, against 0.57. Six conduction edges by internal photoemission were from 0.4 eV too low to 1.4 eV too high. These figures are from before hydrogen was tethered to the anions in the melt. The channel's gap, which the barrier for electrons subtracts, is unchecked, as are the density, the permittivity and the bonds.", "properties": {}}, "caveats": ["By our own rule, a cell is partly crystallised if its cations' strongest Bragg peak is over half a perfect crystal's. Glassy ones have 0.15 to 0.4 of it, and some lie between.", "The hybrid's gaps of these glasses can miss those of real films by about 2 eV either way. Silica's is 9.9 eV against a measured 8.9 (Afanas'ev and Stesmans, 2000)."], "quench_ps": 14.1, "partly_crystallised": false, "density_g_cm3": 5.302, "optical_permittivity_zz": 2.909, "gap_ev": {"r2scan": 4.88, "hse06": 5.983, "dielectric_dependent_pbe0": 7.649, "dielectric_dependent_pbe0_with_vibrations": 7.41}, "cations": {"Hf": {"anions_around": 5.667, "median_bond_angstrom": 2.054}, "Si": {"anions_around": 4.0, "median_bond_angstrom": 1.629}}, "largest_force_left_ev_angstrom": 0.055, "structure_from_learned_potential": {"lattice_angstrom": [[11.782, 0.0, 0.0], [0.0, 11.782, 0.0], [0.0, 0.0, 11.782]], "sites_fractional": [["Hf", 0.0892, 0.1335, 0.9145], ["O", 0.7428, 0.5607, 0.6824], ["O", 0.3734, 0.1646, 0.093], ["Hf", 0.0657, 0.2871, 0.6131], ["O", 0.4061, 0.0445, 0.618], ["O", 0.551, 0.8698, 0.0095], ["O", 0.3818, 0.7018, 0.4472], ["O", 0.2784, 0.1491, 0.8862], ["O", 0.809, 0.0275, 0.7253], ["O", 0.7336, 0.9185, 0.5687], ["O", 0.473, 0.2536, 0.9041], ["O", 0.3583, 0.2613, 0.6876], ["O", 0.3106, 0.8791, 0.8755], ["O", 0.1673, 0.2934, 0.4679], ["Si", 0.0267, 0.4011, 0.8213], ["Hf", 0.0958, 0.1305, 0.3852], ["Si", 0.3578, 0.2284, 0.9709], ["O", 0.2967, 0.4748, 0.4187], ["Hf", 0.8414, 0.2647, 0.4587], ["Si", 0.7367, 0.1697, 0.0383], ["O", 0.1975, 0.9471, 0.7014], ["Hf", 0.1384, 0.3394, 0.0961], ["Hf", 0.3818, 0.8552, 0.0207], ["O", 0.743, 0.1265, 0.4127], ["O", 0.7851, 0.3288, 0.2587], ["O", 0.5554, 0.2303, 0.5571], ["O", 0.7884, 0.2148, 0.6098], ["Si", 0.5124, 0.3048, 0.4535], ["O", 0.6444, 0.2017, 0.1454], ["O", 0.0816, 0.5589, 0.3563], ["O", 0.7543, 0.8235, 0.0343], ["O", 0.6552, 0.9514, 0.2001], ["Hf", 0.2802, 0.1139, 0.7056], ["Hf", 0.6637, 0.6948, 0.9717], ["O", 0.314, 0.9095, 0.4102], ["Si", 0.6083, 0.564, 0.7245], ["O", 0.3166, 0.9556, 0.1371], ["O", 0.4464, 0.0741, 0.279], ["O", 0.2222, 0.3567, 0.2595], ["Si", 0.2673, 0.3421, 0.3888], ["Hf", 0.8696, 0.6364, 0.7675], ["O", 0.9579, 0.2147, 0.3109], ["Hf", 0.155, 0.5997, 0.7483], ["Hf", 0.6168, 0.0711, 0.3081], ["Si", 0.5416, 0.5496, 0.2066], ["Si", 0.9009, 0.2718, 0.199], ["O", 0.9285, 0.1319, 0.8906], ["Hf", 0.3761, 0.0548, 0.4545], ["O", 0.1299, 0.7587, 0.8006], ["O", 0.9624, 0.9033, 0.6112], ["Si", 0.6509, 0.3151, 0.2261], ["Si", 0.6692, 0.9241, 0.0658], ["Hf", 0.3987, 0.5664, 0.5338], ["Hf", 0.5162, 0.274, 0.7411], ["O", 0.9581, 0.3952, 0.5156], ["O", 0.5789, 0.2653, 0.3346], ["O", 0.208, 0.0835, 0.5275], ["O", 0.5957, 0.5848, 0.328], ["O", 0.242, 0.7253, 0.285], ["O", 0.3801, 0.2626, 0.4201], ["O", 0.5538, 0.0231, 0.4554], ["O", 0.5788, 0.6472, 0.8285], ["O", 0.2838, 0.5861, 0.6445], ["O", 0.9984, 0.5341, 0.844], ["O", 0.9329, 0.3237, 0.7523], ["O", 0.0027, 0.6199, 0.6403], ["O", 0.4034, 0.5358, 0.1987], ["O", 0.5925, 0.4226, 0.1738], ["Si", 0.1818, 0.883, 0.8244], ["O", 0.8272, 0.795, 0.7442], ["O", 0.3027, 0.3519, 0.0105], ["O", 0.7296, 0.3951, 0.4654], ["O", 0.0773, 0.3334, 0.9284], ["O", 0.1685, 0.7712, 0.4967], ["O", 0.7947, 0.6161, 0.9153], ["O", 0.9809, 0.3681, 0.1499], ["O", 0.5883, 0.6244, 0.1018], ["O", 0.3599, 0.6964, 0.0368], ["O", 0.5566, 0.6099, 0.6008], ["O", 0.6315, 0.1492, 0.742], ["O", 0.1842, 0.5232, 0.1109], ["O", 0.2507, 0.5517, 0.8757], ["O", 0.2417, 0.1163, 0.2894], ["Hf", 0.9759, 0.5598, 0.4842], ["Hf", 0.1109, 0.9213, 0.5472], ["O", 0.9854, 0.1713, 0.5198], ["O", 0.1168, 0.1761, 0.7331], ["O", 0.1216, 0.4184, 0.7171], ["O", 0.1094, 0.9666, 0.9044], ["Hf", 0.2257, 0.5599, 0.2738], ["O", 0.8548, 0.1776, 0.111], ["Hf", 0.6765, 0.5479, 0.4726], ["Hf", 0.8115, 0.1879, 0.7879], ["Si", 0.3358, 0.0786, 0.1936], ["Hf", 0.3229, 0.5352, 0.0183], ["O", 0.5623, 0.4361, 0.7414], ["O", 0.5086, 0.4372, 0.479], ["O", 0.8262, 0.6165, 0.4479], ["O", 0.7335, 0.251, 0.9308], ["Hf", 0.6747, 0.0802, 0.5833], ["O", 0.0578, 0.9753, 0.396], ["O", 0.1261, 0.1765, 0.0766], ["Si", 0.8345, 0.9067, 0.6624], ["Si", 0.2745, 0.7788, 0.407], ["O", 0.702, 0.0424, 0.0038]]}, "structure_after_r2scan": {"lattice_angstrom": [[11.876, 0.072, -0.035], [0.072, 11.911, -0.296], [-0.035, -0.296, 11.658]], "sites_fractional": [["Hf", 0.1012, 0.1408, 0.911], ["O", 0.7341, 0.5643, 0.6758], ["O", 0.3759, 0.1739, 0.0933], ["Hf", 0.0683, 0.2888, 0.6149], ["O", 0.4117, 0.046, 0.6078], ["O", 0.5569, 0.8605, 0.0054], ["O", 0.3491, 0.6779, 0.4202], ["O", 0.2888, 0.1526, 0.8826], ["O", 0.8336, 0.0213, 0.768], ["O", 0.7304, 0.9349, 0.5947], ["O", 0.4784, 0.2615, 0.9088], ["O", 0.3648, 0.2617, 0.6921], ["O", 0.3127, 0.8725, 0.8666], ["O", 0.1677, 0.2892, 0.4673], ["Si", 0.028, 0.4101, 0.8231], ["Hf", 0.0956, 0.1297, 0.379], ["Si", 0.3626, 0.2362, 0.9721], ["O", 0.296, 0.4662, 0.4261], ["Hf", 0.8408, 0.2556, 0.4654], ["Si", 0.7371, 0.1581, 0.0396], ["O", 0.1998, 0.9542, 0.6984], ["Hf", 0.1354, 0.3497, 0.0996], ["Hf", 0.3878, 0.8505, 0.0105], ["O", 0.7391, 0.126, 0.4081], ["O", 0.7801, 0.3278, 0.2565], ["O", 0.5538, 0.2352, 0.5573], ["O", 0.793, 0.1978, 0.6135], ["Si", 0.5077, 0.3046, 0.4539], ["O", 0.6428, 0.1933, 0.1453], ["O", 0.0902, 0.5559, 0.3694], ["O", 0.7585, 0.8125, 0.0355], ["O", 0.6583, 0.9475, 0.1972], ["Hf", 0.2876, 0.1163, 0.6996], ["Hf", 0.6621, 0.6856, 0.9793], ["O", 0.3329, 0.8986, 0.3917], ["Si", 0.6019, 0.569, 0.7251], ["O", 0.3214, 0.9623, 0.1189], ["O", 0.4466, 0.0751, 0.2703], ["O", 0.2216, 0.3517, 0.2591], ["Si", 0.2653, 0.3375, 0.3884], ["Hf", 0.8649, 0.6357, 0.7656], ["O", 0.9541, 0.2134, 0.3133], ["Hf", 0.1529, 0.6048, 0.7494], ["Hf", 0.6157, 0.0729, 0.2998], ["Si", 0.5407, 0.5434, 0.2105], ["Si", 0.8971, 0.268, 0.2011], ["O", 0.9433, 0.1612, 0.9005], ["Hf", 0.375, 0.0493, 0.4415], ["O", 0.1284, 0.7671, 0.7909], ["O", 0.9551, 0.9055, 0.6122], ["Si", 0.6471, 0.3111, 0.2258], ["Si", 0.6745, 0.9158, 0.062], ["Hf", 0.3941, 0.5689, 0.5312], ["Hf", 0.5203, 0.2796, 0.7454], ["O", 0.9569, 0.3882, 0.5158], ["O", 0.5765, 0.2654, 0.3344], ["O", 0.212, 0.0813, 0.5204], ["O", 0.5912, 0.5751, 0.337], ["O", 0.2149, 0.7322, 0.2728], ["O", 0.3787, 0.2597, 0.4184], ["O", 0.5526, 0.0236, 0.4443], ["O", 0.5738, 0.6538, 0.8324], ["O", 0.2839, 0.5911, 0.6469], ["O", 0.9963, 0.5427, 0.8443], ["O", 0.9376, 0.3283, 0.7517], ["O", 0.9982, 0.6151, 0.6391], ["O", 0.4029, 0.5382, 0.201], ["O", 0.5852, 0.414, 0.1736], ["Si", 0.1844, 0.8882, 0.8181], ["O", 0.8279, 0.793, 0.7455], ["O", 0.3039, 0.3586, 0.0104], ["O", 0.7287, 0.3849, 0.4753], ["O", 0.0826, 0.3499, 0.9303], ["O", 0.1703, 0.7934, 0.4946], ["O", 0.7869, 0.606, 0.9087], ["O", 0.9769, 0.361, 0.1547], ["O", 0.5925, 0.615, 0.1095], ["O", 0.3666, 0.697, 0.0396], ["O", 0.5471, 0.614, 0.6036], ["O", 0.6319, 0.1506, 0.7394], ["O", 0.1855, 0.5266, 0.123], ["O", 0.2388, 0.5617, 0.8835], ["O", 0.2436, 0.1117, 0.2853], ["Hf", 0.9718, 0.5489, 0.4829], ["Hf", 0.0999, 0.9351, 0.5482], ["O", 0.9908, 0.1674, 0.521], ["O", 0.1255, 0.1807, 0.7301], ["O", 0.1226, 0.4235, 0.718], ["O", 0.1147, 0.9748, 0.9019], ["Hf", 0.2337, 0.5677, 0.2879], ["O", 0.8533, 0.1679, 0.1146], ["Hf", 0.6766, 0.5377, 0.4811], ["Hf", 0.8201, 0.1846, 0.7928], ["Si", 0.3372, 0.0835, 0.1839], ["Hf", 0.3169, 0.5387, 0.0237], ["O", 0.5621, 0.4418, 0.7433], ["O", 0.5056, 0.4358, 0.4844], ["O", 0.822, 0.6013, 0.4451], ["O", 0.7312, 0.2385, 0.9354], ["Hf", 0.6605, 0.0847, 0.577], ["O", 0.0579, 0.9776, 0.3899], ["O", 0.1383, 0.1874, 0.0737], ["Si", 0.836, 0.912, 0.6811], ["Si", 0.2631, 0.7845, 0.3931], ["O", 0.7068, 0.0304, 0.0016]]}, "run_times": ["r²SCAN and HSE06 on the channel in our DFT code, 2 runs (3 to 12 atoms): 24 to 45 s each on 16 vCPUs (AMD EPYC, Intel Xeon).", "melt, quench and vibrations of the glass with PET-MAD, 6 runs (105 atoms): 1,187 to 1,259 s each on 4 vCPUs (Intel Xeon).", "r²SCAN relaxation of the glass in our DFT code, 6 runs (105 atoms): 178 to 429 s each on 16 vCPUs (AMD EPYC, Intel Xeon).", "levels of the glass in our DFT code, once with HSE06 and twice with dielectric-dependent PBE0, 6 runs (105 atoms): 356 to 573 s each on 16 vCPUs (AMD EPYC, Intel Xeon).", "melt and quench of the film with PET-MAD, 16 runs (138 atoms): 2,014 to 2,903 s each on 4 vCPUs (AMD EPYC).", "relaxation of the sheet on the film with PET-MAD and D3, 16 runs (174 atoms): 457 to 804 s each on 4 vCPUs (AMD EPYC).", "r²SCAN+rVV10 relaxation of the stack in our DFT code, 16 runs (174 atoms): 129 to 276 s each on 16 vCPUs (AMD EPYC, Intel Xeon)."]}